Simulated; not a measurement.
{"what": "The passage of one Mo atom through monolayer 1H-TaS₂ with O in place of one S of the upper face.", "series": ["Metals through monolayer 1H-TaS₂ with O in place of one S of the upper face (the metal changes)", "Mo through openings in monolayer 1H-TaS₂ (the opening changes)", "Mo through sheets with O in place of one chalcogen of the upper face (the sheet changes)"], "method": "Plane-wave PAW DFT in our DFT code, with a smooth cutoff about 540 eV, Gaussian smearing of 0.1 eV, a dipole correction and a search for lower electronic states at each minimum and top. Structures, and every value that names no other method, are from rev-vdW-DF2 on a shifted 2×2 k-mesh, at its own lattice constant. The values of r²SCAN+rVV10, RPBE are single points at those structures, and not their own minima or saddles. RPBE has no dispersion. In our tests r²SCAN+rVV10 made cells of this sheet magnetic with no guest, which is probably false and makes that method's values noisy. Each value under energies includes the change that rev-vdW-DF2 gave on a shifted 4×4 k-mesh. The periodic cell is neutral, with one guest, and the sheet free-standing, with no substrate, metal film or field. Energies are static, with no zero-point or thermal terms, and with collinear spin and no spin–orbit coupling.", "search": "The learned potential PET-MAD-S 1.6 proposed the structures: it dropped the atom on up to ten spots of each face (or of one, where they're alike) and put it at 16 random places in the sheet, all within 2.5 Å of the defect's middle, and relaxed 14 ways through, of which 3 had their minima relaxed in DFT. The minima and tops given here were then relaxed in rev-vdW-DF2, with every atom free and the cell fixed, the tops by a climbing elastic band. The atom was also dropped into the widest channel in rev-vdW-DF2 itself. The path is the lowest over all those hops, which may be joined through copies by symmetry. Hops that looked far lower than the highest weren't climbed. No path was tried on which the atom stays behind in place of one of the sheet's, so a lower route may exist.", "lab_check": "The barriers are unchecked, as we found no measured one for a metal's passage through a known opening. Against related measurements, mostly on supported sheets or bulk crystals, r²SCAN+rVV10 missed two of our marks. Taking a top under the free atom's energy plus 0.3 eV as passable, it gave 4 of 5 reported outcomes (3 of them inferred with DFT's help), but not the only one that was blocked, Au at bilayer silica. For K on graphene it gave a binding 46% (0.46 eV) stronger, and a height just over 7% lower, than those on graphite, against marks of 25% and 7%. It met our marks on 6 bond lengths in graphene's holes (1.2% off on average; 4 are EXAFS fits of N-doped carbon powders) and on adatoms' sites and magnetism (5 of 6 right, but not Co's site).", "known_errors": "The search can miss a lower path or minimum. A second one, with other random starts and twice the effort, moved 5 of 58 random cases' barriers by over 0.1 eV: one down by 0.4 eV (53%), and four up by 8 to 14%. Another learned potential led DFT to a barrier over 0.1 eV lower in 2 of 27 (by 4 to 5%), and to such a deeper minimum in 1 of 28 (by 7% of its binding). Cells about twice as large moved 10 barriers by 0.05 eV on average (1.5% of their mean, but 45% of the smallest), and their binding energies by up to 7%, though the cases that depend most on the k-mesh weren't among them. In 4 cases VASP, on the same structures, differed by up to 0.02 eV in the barrier (at most 8%) and up to 0.13 eV in the binding energy (29% of that one).", "definitions": "A minimum counts if the guest has pulled none of the sheet's atoms from its place and lies within 3.3 Å of the defect's axis, or else only where no other was found. A landing is the lowest such one that an atom dropped from that side relaxed into, which can lie within the sheet, or at which the proposed paths stopped at over 2.1 Å from the middle on that side, if the way from there has the same top. A barrier is the path's top over that landing, so it leaves out the energy to get away again afterwards. The binding energy is the free atom's and the empty sheet's, less that of the deepest minimum that counts, which needn't lie on the path. A height is over the sheet's middle plane, as that lies about the atom. The solid metal is bcc Mo.", "empty_sheet": {"cell": "Ta16O1S31", "unstrained_lattice_constant_A": 3.325, "faces_are_alike": false, "widest_straight_channel_radius_to_the_nuclei_A": 1.86, "cell_moment_muB": {"rev-vdW-DF2": 0.0, "r²SCAN+rVV10": 0.16, "RPBE": 0.0}, "work_function_of_the_upper_face_eV": 6.12, "about": "This is the lowest form that was found from starts near the plain cut. One whose atoms have hopped to other sites could be lower.", "largest_move_as_the_opening_relaxed_A": 0.2}, "free_atom_moment_muB": {"rev-vdW-DF2": 6.0, "r²SCAN+rVV10": 6.0, "RPBE": 6.0}, "outcome": "On the way from below the atom meets a trap, out of which it has to climb about 2.9 eV in rev-vdW-DF2, more than the barrier from that side.", "energies": {"barrier_from_above_eV": {"rev-vdW-DF2": 2.45, "r²SCAN+rVV10": 2.7, "RPBE": 2.36}, "barrier_from_below_eV": {"rev-vdW-DF2": 2.25, "r²SCAN+rVV10": 2.48, "RPBE": 2.25}, "binding_energy_eV": {"rev-vdW-DF2": 5.82, "r²SCAN+rVV10": 4.74, "RPBE": 4.62}, "top_over_the_free_atom_eV": {"rev-vdW-DF2": -2.96, "r²SCAN+rVV10": -1.69, "RPBE": -1.82}, "top_over_the_deepest_minimum_eV": {"rev-vdW-DF2": 2.86, "r²SCAN+rVV10": 3.05, "RPBE": 2.79}, "deepest_minimum_over_the_solid_metal_eV": {"rev-vdW-DF2": 0.94}, "top_over_the_solid_metal_eV": {"rev-vdW-DF2": 3.8}, "deepest_minimum_over_an_adatom_on_the_perfect_sheet_eV": {"rev-vdW-DF2": -0.8, "r²SCAN+rVV10": -0.93, "RPBE": -0.77}, "top_over_an_adatom_on_the_perfect_sheet_eV": {"rev-vdW-DF2": 2.05, "r²SCAN+rVV10": 2.12, "RPBE": 2.03}}, "rates": {"about": "log₁₀ of the passages a second of an atom at the upper landing, by Arrhenius's law with an assumed, and not calculated, attempt frequency of 10¹³ per second. It leaves out getting away on the far side, and the atom's leaving by easier ways.", "at_100_C": {"rev-vdW-DF2": -20.1, "r²SCAN+rVV10": -23.5, "RPBE": -18.9, "spread_in_decades": 4.6}, "at_400_C": {"rev-vdW-DF2": -5.3, "r²SCAN+rVV10": -7.2, "RPBE": -4.7, "spread_in_decades": 2.5}}, "landing_from_above": {"height_A": 1.81, "nearest_neighbours_A": {"O": [1.89], "S": [2.31, 2.43], "Ta": [2.62, 2.71, 3.15]}, "guest_hirshfeld_moment_muB": 0.0, "guest_bader_charge_e": 0.9, "sheet_bonds_opened": ["O–Ta from 2.10 to 3.09 Å"], "largest_move_of_a_sheet_atom_A": 0.53, "cell_moment_muB": {"rev-vdW-DF2": 0.0, "r²SCAN+rVV10": 0.22, "RPBE": 0.0}, "work_function_of_the_upper_face_eV": 5.63}, "landing_from_below": {"height_A": -2.0, "nearest_neighbours_A": {"S": [2.24, 2.25, 2.38], "Ta": [2.64, 2.91, 3.01]}, "guest_hirshfeld_moment_muB": 0.0, "guest_bader_charge_e": 0.71, "sheet_bonds_opened": ["S–Ta from 2.51 to 3.25 Å"], "largest_move_of_a_sheet_atom_A": 0.6, "cell_moment_muB": {"rev-vdW-DF2": 0.0, "r²SCAN+rVV10": 1.92, "RPBE": 0.0}, "work_function_of_the_upper_face_eV": 5.96}, "deepest_minimum": {"nearest_neighbours_A": {"S": [2.27, 2.27, 2.27], "Ta": [2.44]}, "guest_hirshfeld_moment_muB": 0.0, "guest_bader_charge_e": 0.81, "sheet_bonds_opened": ["S–Ta from 2.51 to 3.53 Å", "S–Ta from 2.50 to 3.71 Å", "S–Ta from 2.48 to 3.67 Å"], "largest_move_of_a_sheet_atom_A": 1.12, "cell_moment_muB": {"rev-vdW-DF2": 0.0, "r²SCAN+rVV10": 1.36, "RPBE": 0.0}, "work_function_of_the_upper_face_eV": 5.83}, "top_of_the_path": {"height_A": -0.84, "nearest_neighbours_A": {"O": [2.07], "S": [2.19, 2.44, 2.49], "Ta": [2.6, 2.77, 3.1, 3.12]}, "guest_hirshfeld_moment_muB": 0.0, "guest_bader_charge_e": 1.03, "sheet_bonds_opened": ["O–Ta from 2.07 to 3.64 Å", "S–Ta from 2.51 to 4.03 Å", "S–Ta from 2.51 to 3.73 Å", "S–Ta from 2.48 to 3.51 Å"], "sheet_bonds_made": ["S–Ta from 4.21 to 2.73 Å"], "largest_move_of_a_sheet_atom_A": 1.47, "cell_moment_muB": {"rev-vdW-DF2": 0.0, "r²SCAN+rVV10": 0.23, "RPBE": 0.0}, "work_function_of_the_upper_face_eV": 5.78, "energy_of_bending_the_sheet_alone_eV": 6.02}, "path": {"about": "From above to below, in rev-vdW-DF2, without the finer mesh. Energies count from the landing from above, and the images' include the smearing's entropy.", "steps": [{"minimum_eV": 0.0, "height_A": 1.81, "nearest_neighbours_A": {"O": [1.89], "S": [2.31, 2.43], "Ta": [2.62, 2.71, 3.15]}}, {"hop": "climbed", "top_eV": 2.46, "images_height_A": [1.81, 1.81, 0.7, 0.44, 0.03, -0.84, -1.39, -2.0, -1.98], "images_eV": [0.0, 0.49, 0.79, 0.86, 1.94, 2.47, 0.94, 0.52, 0.21], "images_cell_moment_muB": [0, 0, 0, 0, 0, 0, 0, 0, 0]}, {"minimum_eV": 0.21, "height_A": -1.98, "nearest_neighbours_A": {"S": [2.24, 2.25, 2.39], "Ta": [2.63, 2.91, 3.01]}}, {"hop": "not climbed, as it looked far lower than the highest"}, {"minimum_eV": -0.4, "nearest_neighbours_A": {"S": [2.27, 2.27, 2.27], "Ta": [2.44]}}, {"hop": "not climbed, as it looked far lower than the highest"}, {"minimum_eV": 0.19, "height_A": -2.0, "nearest_neighbours_A": {"S": [2.24, 2.25, 2.38], "Ta": [2.64, 2.91, 3.01]}}], "crosses_this_far_from_the_axis_A": 1.6, "higher_paths_tops_eV": [2.76, 2.76]}, "structures": {"about": "Cartesian positions in Å, from rev-vdW-DF2, of the guest and of 24 of the sheet's atoms about its way.", "cell": [[13.302, 0.0, 0.0], [-6.651, 11.52, 0.0], [0.0, 0.0, 17.0]], "empty": ["Ta -1.56 0.92 -0.04", "O 0.02 -0.03 0.97", "S 0.00 0.00 -1.77", "S -1.64 2.83 1.54", "S -1.69 2.88 -1.56", "Ta 1.69 -4.79 0.03", "Ta -0.03 -1.82 -0.04", "S 1.62 -2.82 1.55", "S 1.64 -2.88 -1.55", "Ta 1.55 0.95 -0.03", "S 3.25 0.01 1.54", "S 3.32 0.02 -1.54", "Ta 0.03 3.80 -0.02", "S 1.65 2.83 1.56", "S 1.69 2.87 -1.58", "Ta 3.33 -1.94 -0.01", "Ta 5.00 0.95 0.03", "Ta 3.31 3.86 0.02", "S -3.26 0.00 1.53", "S -3.33 0.02 -1.54", "Ta -1.70 -4.79 0.02", "Ta -3.29 -1.94 -0.02", "S -1.62 -2.84 1.56", "S -1.64 -2.90 -1.58"], "landing_from_above": ["Mo -0.38 1.29 1.76", "Ta -1.78 1.19 -0.44", "O 0.30 -0.39 1.22", "S -0.03 -0.04 -1.59", "S -1.83 3.06 1.49", "S -1.68 3.12 -1.74", "Ta 1.62 -4.83 -0.02", "Ta 0.05 -1.99 -0.01", "S 1.70 -2.93 1.56", "S 1.70 -2.89 -1.58", "Ta 1.67 0.93 0.02", "S 3.32 -0.02 1.60", "S 3.33 -0.03 -1.55", "Ta 0.02 3.88 0.02", "S 1.53 2.80 1.75", "S 1.63 2.83 -1.53", "Ta 3.35 -1.92 0.01", "Ta 4.97 0.97 0.04", "Ta 3.27 3.79 0.08", "S -3.02 0.09 1.46", "S -3.42 -0.09 -1.69", "Ta -1.66 -4.83 0.04", "Ta -3.31 -1.92 0.00", "S -1.63 -2.85 1.57", "S -1.67 -2.90 -1.55"], "landing_from_below": ["Mo -0.41 1.67 -2.09", "Ta -1.57 1.02 0.19", "O -0.05 -0.06 0.79", "S 0.34 -0.45 -2.00", "S -1.66 2.94 1.58", "S -1.94 3.21 -1.55", "Ta 1.60 -4.84 0.10", "Ta 0.06 -1.97 -0.05", "S 1.66 -2.83 1.58", "S 1.72 -3.00 -1.55", "Ta 1.66 0.86 -0.21", "S 3.22 0.01 1.51", "S 3.42 -0.01 -1.64", "Ta 0.03 3.88 -0.09", "S 1.56 2.74 1.44", "S 1.64 2.85 -1.80", "Ta 3.34 -1.91 -0.02", "Ta 4.97 0.95 0.02", "Ta 3.27 3.83 -0.01", "S -3.30 -0.02 1.64", "S -3.16 0.12 -1.51", "Ta -1.65 -4.83 0.05", "Ta -3.28 -1.87 0.00", "S -1.64 -2.83 1.56", "S -1.66 -2.91 -1.55"], "deepest_minimum": ["Mo 1.67 0.94 -1.36", "Ta -1.67 0.92 -0.08", "O -0.25 -0.14 1.08", "S -0.26 -0.15 -1.86", "S -1.62 2.81 1.54", "S -1.69 2.88 -1.59", "Ta 1.66 -4.82 0.01", "Ta -0.01 -1.91 -0.08", "S 1.63 -2.80 1.54", "S 1.66 -2.89 -1.60", "Ta 1.45 0.81 1.07", "S 3.52 -0.11 1.68", "S 3.63 -0.14 -1.76", "Ta -0.04 3.86 -0.03", "S 1.67 3.08 1.64", "S 1.69 3.18 -1.71", "Ta 3.33 -1.93 -0.04", "Ta 5.03 0.96 -0.01", "Ta 3.39 3.87 -0.01", "S -3.29 0.00 1.53", "S -3.37 0.01 -1.61", "Ta -1.61 -4.83 0.00", "Ta -3.33 -1.90 -0.04", "S -1.65 -2.85 1.51", "S -1.68 -2.92 -1.59"], "top_of_the_path": ["Mo 1.11 -0.37 -1.11", "Ta -1.60 0.92 -0.35", "O -0.23 -0.31 0.48", "S -0.42 0.17 -2.59", "S -1.54 2.74 1.31", "S -1.78 2.93 -1.78", "Ta 1.70 -4.84 0.20", "Ta 0.03 -2.27 0.59", "S 1.84 -3.01 1.91", "S 1.57 -2.80 -1.36", "Ta 2.38 1.88 -0.81", "S 2.79 0.12 1.10", "S 3.44 -0.19 -1.79", "Ta -0.08 3.88 -0.31", "S 1.62 2.91 1.20", "S 1.39 3.29 -2.30", "Ta 3.44 -2.04 0.11", "Ta 5.05 0.85 0.09", "Ta 3.61 4.05 0.31", "S -3.15 0.09 1.49", "S -3.41 -0.09 -1.58", "Ta -1.57 -4.84 0.31", "Ta -3.38 -1.93 0.16", "S -1.81 -2.87 1.94", "S -1.58 -2.87 -1.22"]}, "run_times": ["relaxation with rev-vdW-DF2 in our DFT code (3 atoms): 9 s on 8 vCPUs (AMD EPYC).", "starting structures, relaxed by the learned potential PET-MAD-S 1.6 (48 atoms): 43 s on 4 vCPUs (AMD EPYC).", "rev-vdW-DF2 relaxations in our DFT code, with searches for lower electronic states, 16 runs (48 to 49 atoms): 152 to 758 s each on 16 vCPUs (AMD EPYC).", "a search for resting places and paths, by the learned potential PET-MAD-S 1.6 (49 atoms): 1,105 s on 8 vCPUs (AMD EPYC).", "rev-vdW-DF2 climbing elastic band in our DFT code, with a search for lower electronic states at its top, 3 runs (49 atoms): 798 to 1,403 s each on 16 vCPUs (AMD EPYC).", "single points in our DFT code, with searches for lower electronic states, by rev-vdW-DF2, r²SCAN+rVV10, RPBE, 6 runs (1 to 49 atoms): 62 to 2,723 s each on 16 vCPUs (AMD EPYC, Intel Xeon).", "single points in our DFT code, with searches for lower electronic states, by rev-vdW-DF2 (48 atoms): 277 s on 16 vCPUs (Intel Xeon).", "rev-vdW-DF2 relaxation of the solid metal in our DFT code (1 atoms): 15 s on 8 vCPUs (AMD EPYC)."]}